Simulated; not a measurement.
{"subject": "Segregation of Sn in place of Al to the Σ5 (310)[001] symmetric tilt boundary of RuAl (CsCl type)", "series": ["Guests in place of Al at the Σ5 (310)[001] symmetric tilt boundary of RuAl (CsCl type), in which the guest changes", "Sn in place of Al at the grain boundaries of RuAl (CsCl type), in which the boundary changes"], "method": "Plane-wave PAW r²SCAN, at a cutoff of 450 eV, with no spin–orbit coupling, zero-point energy or entropy. The periodic cell has 156 sites and one guest for every 0.84 nm² of the boundary, 8.9 Å from its images. Its size is fixed, and its second boundary, whose atoms are held, is 12.5 Å away. The learned potential PET-MAD proposed forms at the boundary from 46 starts. r²SCAN relaxed 7 of those forms, mostly the likeliest to be lowest. The perfect crystal, in a cell of 128 sites, was searched likewise. Throughout, the perfect crystal included, the guest replaces one Al atom. It may prefer another sort of site, which isn't compared here. A guest beside a vacancy wasn't tried, and a large one may lie lower there. Relaxations ran to 0.015 eV/Å, looser than the program's default, on 4 k-points with a Gaussian smearing of 0.25 eV. Each energy is a single point on 26 k-points, at a smearing of 0.15 eV, with a search for lower electronic states, extrapolated to no smearing. In those the program solves a few k-points and interpolates to the rest, which isn't its default, and the search's trials take a coarser mesh. The other cells' meshes are about as dense. The other methods are such single points on r²SCAN's lowest structures, scaled to their own volume of RuAl: PBEsol (360 eV, lengths × 0.9975) and RPBE (360 eV, lengths × 1.0131). Neighbours are an element's atoms up to 1.25 times as far as its nearest. A segregation energy is a form's energy less that of the guest's lowest form in the perfect crystal, so a negative one means that the boundary binds it. Whether the guest would dissolve or precipitate isn't tested.", "known_errors": "In our tests on 6 cases in conducting compounds, twice the area moved the lowest segregation energy by 0.03 eV on average (3% of the mean size, and at most 0.05 eV), and the change in the work of separation by 0.02 eV on average (2% of the mean size, and at most 0.03 eV). Harder searches on other potentials found a form over 0.05 eV lower, in the bulk or at the boundary, in 1 of 20 random cases, and on the faces in 1 of 20. The wider cells were of NiAl, RuAl and TiN, the searches were in those, ZrN and TaN, and neither had a silicide or an antisite.", "lab_check": "Too few measurements could be compared to pass or fail our segregation energies in conducting compounds. Against the only one, a loosely measured free energy in NiAl, r²SCAN bound the guest too strongly, by 438% of the measured size.", "clean_boundary": {"method": "r²SCAN", "crystal": "CsCl type", "sigma": 5, "disorientation_deg": 36.87, "energy_J_m2": 1.424, "excess_volume_A": 0.25, "work_of_separation_J_m2": 3.66, "roomiest_hole_radius_A": 2.05, "roomiest_hole_radius_in_the_bulk_A": 1.67, "repeat_in_coincidence_cells": 1, "found_by": "A search of 759 trials on interatomic potentials, ranked by the learned PET-MAD, varied the grains' slide, the boundary's number of atoms and its repeat, at the crystal's composition. r²SCAN relaxed the lowest candidates, and this is the lowest of those that ended soundly, or the simplest that ties with it."}, "in_the_perfect_crystal": [{"form": "in place of Al", "r²SCAN": {"site_without_the_guest": {"neighbours": "8 Ru at a mean 2.58 Å and 6 Al at a mean 2.98 Å", "Voronoi_volume_A3": 13.3}, "guest_to_neighbours_A": {"Ru": [2.63, 2.63, 2.63, 2.63, 2.63, 2.63, 2.63, 2.63], "Al": [3.02, 3.02, 3.02, 3.02, 3.02, 3.02]}, "guest_Voronoi_volume_A3": 14.0, "largest_move_of_the_host_A": 0.05, "guest_Bader_charge_e": 0.6}}], "at_the_boundary": [{"form": "in place of Al, 2.0 Å from the plane", "such_places_per_nm2": 3.55, "r²SCAN": {"site_without_the_guest": {"neighbours": "6 Ru at a mean 2.54 Å and 6 Al at a mean 2.91 Å", "Voronoi_volume_A3": 13.8}, "guest_to_neighbours_A": {"Ru": [2.6, 2.6, 2.62, 2.62, 2.68, 2.68], "Al": [2.68, 2.91, 2.99, 3.03, 3.03, 3.18]}, "guest_Voronoi_volume_A3": 15.4, "largest_move_of_the_host_A": 0.23, "guest_Bader_charge_e": 0.09, "segregation_energy_eV": -0.05}}, {"form": "in place of Al, 0.6 Å from the plane (the roomiest site)", "such_places_per_nm2": 3.55, "r²SCAN": {"site_without_the_guest": {"neighbours": "4 Ru at a mean 2.52 Å and 6 Al at a mean 2.82 Å", "Voronoi_volume_A3": 15.2}, "guest_to_neighbours_A": {"Al": [2.59, 2.76, 2.82, 3.05, 3.05, 3.08], "Ru": [2.6, 2.6, 2.72, 2.72, 3.07, 3.07]}, "guest_Voronoi_volume_A3": 16.3, "largest_move_of_the_host_A": 0.13, "guest_Bader_charge_e": 0.08, "segregation_energy_eV": 0.05}}, {"form": "in place of Al, 3.2 Å from the plane", "such_places_per_nm2": 3.55, "r²SCAN": {"site_without_the_guest": {"neighbours": "8 Ru at a mean 2.61 Å and 6 Al at a mean 2.95 Å", "Voronoi_volume_A3": 13.4}, "guest_to_neighbours_A": {"Ru": [2.6, 2.6, 2.6, 2.61, 2.66, 2.66, 2.75, 2.75], "Al": [2.81, 2.93, 3.02, 3.02, 3.09, 3.14]}, "guest_Voronoi_volume_A3": 14.1, "largest_move_of_the_host_A": 0.09, "guest_Bader_charge_e": 0.57, "segregation_energy_eV": 0.14}}, {"form": "in place of Al, 2.6 Å from the plane", "such_places_per_nm2": 3.55, "r²SCAN": {"site_without_the_guest": {"neighbours": "8 Ru at a mean 2.59 Å and 5 Al at a mean 2.97 Å", "Voronoi_volume_A3": 13.4}, "guest_to_neighbours_A": {"Ru": [2.6, 2.6, 2.63, 2.63, 2.68, 2.68, 2.73, 2.73, 3.16], "Al": [2.82, 3.01, 3.01, 3.14, 3.15]}, "guest_Voronoi_volume_A3": 14.4, "largest_move_of_the_host_A": 0.17, "guest_Bader_charge_e": 0.59, "segregation_energy_eV": 0.15}}, {"form": "in place of Al, 2.5 Å from the plane", "such_places_per_nm2": 3.55, "r²SCAN": {"site_without_the_guest": {"neighbours": "7 Ru at a mean 2.53 Å and 5 Al at a mean 2.97 Å", "Voronoi_volume_A3": 13.3}, "guest_to_neighbours_A": {"Ru": [2.52, 2.59, 2.59, 2.62, 2.62, 2.65, 2.65], "Al": [2.87, 2.97, 3.02, 3.02, 3.24, 3.56]}, "guest_Voronoi_volume_A3": 14.7, "largest_move_of_the_host_A": 0.19, "guest_Bader_charge_e": 0.49, "segregation_energy_eV": 0.18}}, {"form": "in place of Al, 0.9 Å from the plane", "such_places_per_nm2": 3.55, "r²SCAN": {"site_without_the_guest": {"neighbours": "7 Ru at a mean 2.54 Å and 5 Al at a mean 2.97 Å", "Voronoi_volume_A3": 13.5}, "guest_to_neighbours_A": {"Ru": [2.61, 2.61, 2.61, 2.61, 2.64, 2.64, 2.8], "Al": [2.75, 2.99, 2.99, 3.0, 3.19]}, "guest_Voronoi_volume_A3": 15.0, "largest_move_of_the_host_A": 0.15, "guest_Bader_charge_e": 0.31, "segregation_energy_eV": 0.19}}, {"form": "in place of Al, 1.5 Å from the plane (the tightest site)", "such_places_per_nm2": 3.55, "r²SCAN": {"site_without_the_guest": {"neighbours": "7 Ru at a mean 2.50 Å and 5 Al at a mean 2.96 Å", "Voronoi_volume_A3": 13.0}, "guest_to_neighbours_A": {"Ru": [2.51, 2.56, 2.56, 2.62, 2.62, 2.64, 2.64], "Al": [2.85, 2.96, 3.01, 3.01, 3.28]}, "guest_Voronoi_volume_A3": 14.5, "largest_move_of_the_host_A": 0.17, "guest_Bader_charge_e": 0.49, "segregation_energy_eV": 0.45}}], "lowest_form": {"segregation_energy_eV": {"r²SCAN": -0.05, "PBEsol": -0.14, "RPBE": -0.13}, "agreement": "In PBEsol and RPBE the boundary binds the guest. In r²SCAN the value is within 0.05 eV of zero. They span 0.09 eV, or 64% of the largest."}, "cohesion": {"method": "The cell is parted at the weakest cut that was found for the clean boundary (others may be as weak) by 13 Å of vacuum, with a dipole correction, and relaxed. The change in the work of separation is the guest's energy on the faces less that in its lowest form at the boundary (Rice and Wang's measure), so a positive one strengthens it and a negative one embrittles it. This is ideal brittle parting, with no plasticity, and it matters only as far as the guest gathers there. r²SCAN relaxed 3 of the potential's forms on the faces.", "lab_check": "Too few measurements could be compared to pass or fail our changes to cohesion in conducting compounds. r²SCAN had the right sign for 0 of 2 guests that mechanical tests find to strengthen NiAl's boundaries, or for 2 of 2 with the guest left where the cut finds it. No other compound was checked.", "doubts": ["Some of these results are doubtful; see the notes after them."], "with_the_guest_in_its_lowest_form_on_or_just_under_either_face": {"form": "in place of Al, 0.4 Å beyond the outermost plane of a face that ends in Al", "r²SCAN": {"site_without_the_guest": {"neighbours": "4 Ru at a mean 2.47 Å and 4 Al at a mean 2.96 Å"}, "guest_off_that_site_A": 0.41, "guest_to_neighbours_A": {"Ru": [2.65, 2.65, 2.74, 2.74], "Al": [3.05, 3.05, 3.18, 3.23]}, "largest_move_of_the_host_A": 0.04, "guest_Bader_charge_e": 0.19, "change_in_work_function_eV": 0.08, "segregation_energy_eV": -1.11}, "change_in_work_of_separation_eV_per_guest": {"r²SCAN": -1.06, "PBEsol": -0.94, "RPBE": -1.06}, "at_this_coverage": {"r²SCAN": {"J_m2": -0.2, "percent_of_the_clean_work": -5.5}}, "agreement": "The methods agree on the sign. In r²SCAN, PBEsol and RPBE it lowers the work of separation of the boundary. They span 0.12 eV, or 11% of the largest."}, "with_the_guest_left_where_that_cut_finds_it": {"form": "in place of Al, 1.6 Å beneath the outermost plane of a face that ends in Ru, though open to the vacuum", "r²SCAN": {"site_without_the_guest": {"neighbours": "6 Ru at a mean 2.59 Å and 5 Al at a mean 2.99 Å"}, "guest_off_that_site_A": 0.36, "guest_to_neighbours_A": {"Ru": [2.67, 2.67, 2.69, 2.69, 2.8, 2.8], "Al": [3.05, 3.05, 3.06, 3.09, 3.29]}, "largest_move_of_the_host_A": 0.1, "guest_Bader_charge_e": 0.32, "change_in_work_function_eV": 0.04, "segregation_energy_eV": -0.9}, "change_in_work_of_separation_eV_per_guest": {"r²SCAN": -0.85, "PBEsol": -0.84, "RPBE": -0.83}, "at_this_coverage": {"r²SCAN": {"J_m2": -0.16, "percent_of_the_clean_work": -4.4}}, "agreement": "The methods agree on the sign. In r²SCAN, PBEsol and RPBE it lowers the work of this parting, which isn't the easiest. They span 0.02 eV, or 2% of the largest."}, "notes_on_the_results": {"doubts": ["In r²SCAN, PBEsol and RPBE, on the faces, the cell without the guest is magnetic, and the guest can change its moments."]}}, "structure": {"about": "The lowest form at the boundary, relaxed in r²SCAN, in Å, from the guest outwards. The boundary is normal to z.", "cell": [[8.949, 0.0, 0.0], [0.0, 9.433, 0.0], [0.0, 0.0, 25.033]], "atoms": "Sn 0.00 0.00 0.00; Ru -1.50 0.92 1.92; Ru 1.50 0.92 1.92; Ru -1.51 -1.96 0.85; Ru 1.52 -1.96 0.85; Al 0.00 -0.91 -2.52; Ru -1.52 1.89 -1.15; Ru 1.53 1.89 -1.15; Al 0.00 2.77 0.90; Al 0.00 -1.01 2.82; Al -3.02 0.03 0.19; Al 3.02 0.03 0.19; Al 0.00 -3.05 -0.90; Al 0.00 1.81 -3.26; Al 2.99 -0.79 -2.37; Al -2.99 -0.79 -2.37; Al 2.99 2.73 0.88; Al -2.99 2.73 0.88; Al 2.98 -1.00 2.80; Al -2.98 -1.00 2.80; Al 0.00 1.89 3.78; Al 0.00 -3.81 1.88; Al -2.99 -3.03 -0.90; Al 2.99 -3.03 -0.90; Ru 1.51 -2.85 -2.97; Ru -1.51 -2.85 -2.97; Ru -1.50 0.07 -4.14; Ru 1.50 0.07 -4.14; Ru 0.00 3.95 -2.09; Al -2.99 1.83 -3.27; Al 2.99 1.83 -3.27; Ru 1.50 4.57 -0.08; Ru -1.50 4.57 -0.08; Ru -1.50 3.74 2.74; Ru 1.50 3.74 2.74; Ru 1.49 -0.02 4.68; Ru -1.49 -0.02 4.68; Ru 1.49 -2.86 3.75; Ru -1.49 -2.86 3.75; Ru -4.47 -1.95 0.84; Ru -4.47 1.79 -1.14; Ru -4.47 0.93 1.93; Al 2.98 1.90 3.79; Al -2.98 1.90 3.79; Al 2.99 -3.81 1.88; Al -2.99 -3.81 1.88; Al 0.00 -1.82 -5.06; Ru 3.01 3.95 -2.09; Ru -3.01 3.95 -2.09; Al 0.00 -1.87 5.64; Ru -1.49 2.99 -4.95; Ru 1.49 2.99 -4.95; Ru 4.47 -2.82 -2.97; Ru -4.47 0.07 -4.13; Al 0.00 1.13 -6.01; Al 2.99 -1.82 -5.02; Al -2.99 -1.82 -5.02; Al 0.00 -4.48 -4.31; Ru 4.47 4.56 -0.08; Ru -4.47 3.73 2.74; Ru 4.47 -0.02 4.68; Ru 1.49 2.83 5.65; Ru -1.49 2.83 5.65; Ru 4.47 -2.85 3.75; Al 0.00 4.66 4.62; Al 0.00 0.90 6.54; Al 2.98 -1.87 5.64; Al -2.98 -1.87 5.64; Al 2.99 1.13 -6.01; Al -2.99 1.13 -6.01; Al -2.99 -4.49 -4.31; Al 2.99 -4.49 -4.31; Ru 1.50 -0.80 -6.90; Ru -1.50 -0.80 -6.90; Al 2.98 4.66 4.62; Al -2.99 4.66 4.62; Ru 1.50 -3.61 -6.08; Ru -1.50 -3.61 -6.08; Al 2.98 0.91 6.54; Al -2.98 0.91 6.54; Ru -4.47 2.99 -4.95; Ru 1.49 -3.81 6.49; Ru -1.49 -3.81 6.49; Ru 4.47 2.83 5.65; Ru 1.49 -0.97 7.59; Ru -1.49 -0.97 7.59; Al 0.00 3.89 -6.91; Ru 4.47 -0.80 -6.90; Ru 1.49 2.05 -7.87; Ru -1.49 2.05 -7.87; Al 0.00 -2.62 -7.94; Ru 4.47 -3.60 -6.08; Al 0.00 3.84 7.54; Al 2.98 3.89 -6.92; Al -2.98 3.89 -6.92; Ru 4.47 -3.81 6.49; Al 0.00 0.13 -8.75; Al 0.00 -2.93 8.25; Ru 1.49 1.97 8.42; Ru -1.49 1.97 8.42; Ru 4.47 -0.97 7.59; Al 2.98 -2.62 -7.94; Al -2.98 -2.62 -7.94; Al 2.98 3.84 7.54; Al -2.98 3.84 7.54; Al 0.00 0.21 9.24; Al 2.98 -2.93 8.25; Al 2.98 0.13 -8.75; Al -2.98 -2.93 8.25; Al -2.99 0.13 -8.75; Ru 4.47 2.05 -7.87; Al 2.98 0.21 9.24; Al -2.99 0.21 9.24; Ru 4.47 1.97 8.42; Ru 1.49 -4.55 -8.81; Ru -1.49 -4.55 -8.81; Ru 1.49 -1.70 -9.81; Ru -1.49 -1.70 -9.81; Al 0.00 3.05 -9.76; Al 0.00 2.80 10.18; Ru 0.00 -1.88 10.44; Al 2.98 3.05 -9.76; Al -2.98 3.05 -9.76; Ru 1.49 -4.60 9.58; Ru -1.49 -4.60 9.58; Ru 1.49 1.12 -10.61; Ru -1.49 1.12 -10.61; Ru 4.47 -4.55 -8.81; Ru 4.47 -1.70 -9.81; Al 2.98 2.80 10.18; Al -2.99 2.80 10.18; Ru 2.98 -1.88 10.44; Ru -2.99 -1.88 10.44; Al 0.00 -3.61 -10.67; Ru 1.49 0.27 11.36; Ru -1.49 0.27 11.36; Ru 4.47 -4.60 9.58; Ru 4.47 1.12 -10.61; Al 2.98 -3.61 -10.67; Al -2.98 -3.61 -10.67; Al 0.00 -0.66 -11.66; Al 2.98 -0.66 -11.66; Al -2.98 -0.66 -11.66; Ru 4.47 0.27 11.36; Al 0.00 -4.32 11.61; Al 0.00 2.00 -12.33; Ru 1.49 3.97 -11.75; Ru -1.49 3.97 -11.75; Al 2.98 -4.32 11.61; Al -2.99 -4.32 11.61; Ru 1.49 -2.49 12.44; Ru -1.49 -2.49 12.44; Al 2.98 2.00 -12.33; Al -2.99 2.00 -12.33; Ru 4.47 3.97 -11.75; Ru 4.47 -2.49 12.44"}, "run_times": ["relaxations with the learned potential PET-MAD, which propose the guest's sites, 3 runs (128 to 156 atoms): 28 to 257 s each on 16 vCPUs (AMD EPYC, Intel Xeon).", "r²SCAN relaxation, 11 runs (128 to 156 atoms): 93 to 330 s each on 8 vCPUs (AMD EPYC).", "r²SCAN single point, with a search for lower electronic states, in the DFT code (128 atoms): 162 s on 16 vCPUs (AMD EPYC).", "r²SCAN single point, with a search for lower electronic states, in the DFT code, 13 runs (128 to 156 atoms): 36 to 248 s each on one H200.", "PBEsol stresses of the perfect crystal, for its lattice, in the DFT code (2 atoms): 5 s on 16 vCPUs (AMD EPYC).", "PBEsol single point, with a search for lower electronic states, in the DFT code (128 atoms): 19 s on one H100.", "PBEsol single point, with a search for lower electronic states, in the DFT code, 6 runs (128 to 156 atoms): 17 to 104 s each on one H200.", "RPBE stresses of the perfect crystal, for its lattice, in the DFT code (2 atoms): 5 s on 16 vCPUs (AMD EPYC).", "RPBE single point, with a search for lower electronic states, in the DFT code, 4 runs (128 to 156 atoms): 19 to 22 s each on one H100.", "r²SCAN single point, with a search for lower electronic states, in the DFT code, 3 runs (156 atoms): 42 to 197 s each on one H100.", "r²SCAN relaxation, in which at least one calculation stopped for want of memory: 240 s on 8 vCPUs (AMD EPYC).", "r²SCAN relaxation (156 atoms): 448 s on 16 vCPUs (AMD EPYC).", "r²SCAN relaxation, 8 runs (156 atoms): 20 to 37 s each on one H200.", "r²SCAN single point, with a search for lower electronic states, in the DFT code (156 atoms): 3,758 s on 32 vCPUs (AMD EPYC).", "RPBE single point, with a search for lower electronic states, in the DFT code, 3 runs (156 atoms): 67 to 85 s each on one H200."]}